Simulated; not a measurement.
{"material": "amorphous Ti₅₄Zr₄₆", "family": "amorphous metals", "design": {"base": "Ti", "second": "Zr", "second_percent": 46, "third": null, "third_percent": 0, "fourth": null, "fourth_percent": 0}, "nominal_atomic_percent": {"Ti": 54.0, "Zr": 46.0}, "method": "One cell of this glass, which learned potentials quenched from the melt and DFT then relaxed. One cell's values scatter about the glass's. So fast a quench leaves more disorder than a real glass has, and the composition may really crystallise or unmix. VASP then calculated the cells in r²SCAN at one k-point, without spin. A cell counts as relaxed if no force is over 0.15 eV/Å. For the moduli, our DFT code relaxed the atoms of this cell further, to a tolerance of 0.01 eV/Å, in r²SCAN at one k-point, at VASP's volume and with spin treated as in VASP. Atoms moved by up to 0.74 Å, so the moduli are of a slightly different structure from the other values'. Our DFT code then relaxed the atoms again under each of six strains, at ±1%. A cell gives no moduli if an atom then moves by over 0.15 Å. One k-point is coarse for a metal, so a finer mesh could move the moduli either way. The moduli are Voigt's averages, an upper bound. Neighbours are counted within the mean of their solid-angle shells, and their means are over the atoms. The mean bond length averages each kind of bond's median. The formation energy is from the elements' crystals and molecules, whose runs had their own cutoff and k-meshes, with no correction.", "check_against_measurements": {"summary": "Against measurements on amorphous metals, this method's mean error, and its root-mean-square error in a change, were: density 3% high and 9% (31 cases); Young's modulus 9% low and 17% (58 cases, and 2 with no value). Over amorphous materials of all sorts, they were 1% high and 2% for 50 bond lengths, and 1% high and 13% for 53 coordination numbers. No formation energy or thermal conductivity was compared. Magnetisations were compared almost only for alloys rich in Fe, Co and Ni. The spins start parallel, so a dilute alloy can keep a moment here and really be no ferromagnet, as Co₄₅Y₅₅ did, with 0.12 T. Moduli for which DFT relaxed the atoms under strain, as here, weren't compared with measurements. In those that were, a learned potential proposed how the atoms shift, which relaxes them less fully, and so gives stiffer values. So this record's method is probably further below measured moduli, on average, than that comparison shows.", "properties": {"density": {"bar": "missed, with an error in a change of 9%, against a bar of 5.5% and 80% for predicting no change", "least_change_taken_as_resolved": "10%"}, "Young's modulus": {"bar": "unchecked", "least_change_taken_as_resolved": "22%"}}}, "atoms_in_the_cell": {"Ti": 54, "Zr": 46}, "density_g_per_cm3": 5.598, "youngs_modulus_gpa": 71.753, "mean_coordination": 12.04, "mean_bond_length_angstrom": 3.04, "formation_energy_ev_per_atom": 0.148, "bulk_modulus_gpa": 96.19, "shear_modulus_gpa": 26.079, "failures": [], "structure_from_the_learned_potential": {"cubic_cell_side_angstrom": 12.61, "positions_angstrom": {"Ti": [[8.055, 10.717, 0.674], [12.478, 0.253, 6.719], [3.359, 1.305, 6.347], [6.935, 3.471, 2.997], [4.699, 4.763, 0.816], [9.504, 1.714, 12.205], [1.283, 2.628, 7.541], [12.365, 2.116, 11.922], [12.203, 7.307, 4.874], [10.318, 5.482, 6.497], [9.415, 8.112, 5.75], [5.687, 7.28, 12.338], [0.778, 8.76, 12.319], [6.736, 4.529, 8.58], [8.233, 7.95, 1.196], [11.91, 11.097, 8.677], [2.2, 0.592, 12.544], [12.222, 4.207, 0.867], [6.158, 3.883, 5.766], [3.299, 9.518, 0.469], [7.926, 0.596, 4.575], [4.153, 3.771, 3.406], [10.094, 7.901, 3.129], [9.303, 3.452, 8.201], [4.647, 11.906, 0.756], [9.938, 6.974, 11.926], [7.099, 3.116, 0.119], [7.512, 6.267, 6.766], [4.709, 6.454, 7.601], [6.591, 6.072, 2.026], [5.311, 1.461, 4.281], [5.179, 2.009, 1.588], [4.216, 8.928, 5.226], [3.048, 0.758, 2.738], [1.663, 1.084, 9.878], [5.772, 9.488, 1.353], [10.066, 2.478, 2.293], [10.979, 10.44, 6.019], [2.042, 6.111, 0.332], [3.746, 10.544, 2.991], [11.931, 4.365, 8.664], [6.407, 8.719, 7.199], [2.043, 11.792, 7.846], [11.839, 10.201, 3.489], [1.02, 8.893, 9.353], [0.421, 4.89, 6.014], [6.301, 7.218, 9.554], [11.088, 9.201, 10.63], [6.245, 11.629, 3.11], [11.317, 2.688, 6.452], [10.673, 9.495, 0.841], [7.556, 5.476, 11.331], [2.452, 6.985, 5.591], [7.821, 1.03, 1.929]], "Zr": [[7.02, 11.386, 8.766], [1.85, 6.08, 8.359], [8.824, 3.077, 5.215], [4.467, 12.593, 9.171], [10.213, 4.162, 11.066], [9.074, 10.571, 3.323], [1.169, 11.17, 1.562], [1.584, 11.989, 4.624], [3.828, 9.357, 8.226], [6.88, 8.595, 3.936], [1.467, 8.561, 3.094], [6.899, 0.166, 11.898], [11.36, 4.528, 3.728], [7.478, 2.002, 9.884], [10.906, 0.427, 4.33], [5.413, 10.038, 11.015], [10.449, 12.276, 1.31], [0.181, 1.357, 2.053], [8.115, 8.928, 11.007], [9.52, 0.286, 7.286], [2.489, 10.924, 10.721], [8.465, 5.841, 4.132], [6.474, 1.366, 7.083], [5.276, 6.203, 4.707], [1.703, 3.931, 10.648], [1.655, 5.375, 3.214], [3.192, 7.626, 10.758], [3.296, 4.236, 6.15], [9.221, 9.434, 8.228], [4.101, 2.941, 8.62], [4.491, 2.068, 11.449], [1.295, 9.528, 6.245], [4.682, 11.551, 5.969], [11.818, 7.735, 7.697], [11.356, 1.535, 9.298], [11.962, 6.86, 1.453], [4.687, 5.046, 10.542], [12.388, 11.814, 11.494], [9.534, 11.766, 10.628], [2.34, 3.205, 0.999], [12.594, 6.445, 10.802], [9.193, 4.956, 1.3], [3.974, 7.314, 2.285], [9.33, 6.436, 9.119], [7.733, 10.779, 5.911], [1.205, 2.516, 4.541]]}}, "structure_relaxed_by_dft": {"cubic_cell_side_angstrom": 12.623, "positions_angstrom": {"Ti": [[8.079, 10.717, 0.738], [12.467, 0.224, 6.724], [3.373, 1.353, 6.245], [6.94, 3.523, 3.01], [4.539, 4.843, 0.833], [9.573, 1.731, 12.285], [1.176, 2.557, 7.511], [12.411, 2.139, 11.847], [12.1, 7.375, 4.994], [10.28, 5.609, 6.568], [9.372, 8.162, 5.808], [5.657, 7.263, 12.407], [0.706, 8.711, 12.488], [6.731, 4.523, 8.557], [8.223, 7.895, 1.14], [12.014, 11.038, 8.706], [2.313, 0.54, 12.587], [12.243, 4.24, 0.905], [6.122, 3.883, 5.727], [3.251, 9.602, 0.453], [8.027, 0.597, 4.575], [4.139, 3.674, 3.437], [10.056, 8.064, 3.199], [9.252, 3.48, 8.202], [4.742, 11.947, 0.836], [9.931, 7.004, 11.852], [7.123, 3.216, 0.061], [7.461, 6.35, 6.698], [4.713, 6.495, 7.534], [6.574, 6.041, 2.022], [5.421, 1.449, 4.177], [5.128, 2.07, 1.449], [4.267, 8.83, 5.289], [3.085, 0.753, 2.769], [1.72, 1.07, 9.854], [5.732, 9.506, 1.379], [10.162, 2.513, 2.319], [11.086, 10.352, 6.031], [2.026, 6.14, 0.24], [3.658, 10.469, 3.038], [11.796, 4.435, 8.701], [6.4, 8.781, 7.343], [2.124, 11.858, 7.762], [11.864, 10.256, 3.465], [1.06, 8.877, 9.672], [0.377, 4.918, 6.061], [6.237, 7.188, 9.602], [11.151, 9.173, 10.685], [6.272, 11.63, 3.158], [11.237, 2.705, 6.587], [10.677, 9.507, 0.862], [7.565, 5.579, 11.328], [2.436, 6.88, 5.475], [7.841, 1.102, 1.953]], "Zr": [[7.2, 11.514, 8.803], [1.831, 6.2, 8.353], [8.864, 3.165, 5.176], [4.575, 12.488, 9.067], [10.107, 4.115, 11.08], [9.083, 10.681, 3.457], [1.16, 11.188, 1.583], [1.544, 12.037, 4.634], [3.814, 9.345, 8.274], [6.921, 8.549, 3.926], [1.311, 8.415, 3.074], [7.04, 0.222, 11.981], [11.377, 4.61, 3.78], [7.514, 1.986, 9.882], [11.025, 0.532, 4.322], [5.442, 10.152, 11.06], [10.48, 12.287, 1.363], [0.254, 1.43, 1.935], [8.048, 8.955, 11.05], [9.587, 0.197, 7.228], [2.558, 10.998, 10.669], [8.516, 5.899, 4.111], [6.526, 1.361, 7.021], [5.24, 6.152, 4.623], [1.704, 3.888, 10.357], [1.696, 5.25, 3.076], [3.372, 7.681, 10.767], [3.235, 4.241, 6.309], [9.239, 9.414, 8.296], [4.159, 2.748, 8.597], [4.546, 1.917, 11.328], [1.368, 9.461, 6.245], [4.666, 11.553, 5.956], [11.871, 7.867, 7.824], [11.358, 1.52, 9.313], [11.819, 6.827, 1.492], [4.656, 4.968, 10.521], [12.49, 11.77, 11.527], [9.619, 11.765, 10.722], [2.355, 3.21, 0.73], [12.561, 6.337, 10.916], [9.165, 4.922, 1.305], [3.876, 7.367, 2.289], [9.267, 6.428, 9.112], [7.708, 10.746, 5.972], [1.096, 2.52, 4.535]]}}, "run_times": ["tight r²SCAN relaxation in our DFT code, 3 runs (100 atoms): 66 to 121 s each on 16 vCPUs (AMD EPYC).", "r²SCAN relaxations in our DFT code at a strain of each sign, 14 runs (100 atoms): 66 to 111 s each on 16 vCPUs (AMD EPYC, Intel Xeon)."]}